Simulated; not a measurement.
{"formula": "Sr2Zn(BO3)2", "space_group": "C2/m", "property": "orbital make-up of the electronic states", "method": {"name": "r²SCAN, with Löwdin's projections of the states", "program": "our DFT code", "known_error": "In our tests on 61 crystals, our DFT code and VASP agreed within 0.05 eV on a centre and 1 point on a share nine times in ten, but another choice of orbitals often changes a share by 10 to 60% of itself, and typically moves a centre by 0.1 eV, or by 0.3 for an early metal's d and 0.7 for a metal's p."}, "notes": ["Our DFT code projects the states on free atoms' orbitals, made orthogonal by Löwdin's method, and our own script averages over energy, so counts and shares are approximate.", "A shell's centre is the mean energy of the middle 80% of its filled states, over all its element's atoms, and its marks are the means around their 10% and 90% points. Its count includes its share of the bonds, so a formally empty shell has one too.", "What a shell has below the lowest energy that is counted, as in the 2s bands of N, O and F, is left out, so its count can be short.", "In our tests against measurement (in arXiv:1505.05245 and arXiv:2007.11150), r²SCAN put the d states of Zn and Cd 1.6 to 3.2 eV too high.", "Energies are from the valence-band top, and states are counted down to −12 eV, or −17 for Zn 3d. A shell may have gaps between its marks, so its centre is a mean and needn't be a level. Weight in a distant band can pull a mark far out, and the centre too.", "The shares of the highest filled and the lowest empty state are means over any states that are degenerate with them. Those within 0.3 eV can differ, since a flatter band nearby can outweigh that state.", "The empty d shell of Sr is projected on for the shares, and not for the counts.", "The d shell of Sr is wide enough to take in part of the neighbours' states, so its weight in the filled states can be too high.", "The remaining notes are on the crystal's structure and ground state.", "The gap in r²SCAN is typically 20 to 30% too narrow, by our tests."], "caution": "Some of these results are doubtful; see the notes after them.", "structure": {"cell": {"a": 9.151, "b": 5.118, "c": 6.075, "beta": 117.88}, "sites": [["Sr", "4i", 0.2071, 0, 0.6866], ["Zn", "2a", 0, 0, 0], ["B", "4i", 0.4432, 0, 0.2366], ["O", "4i", 0.2772, 0, 0.1628], ["O", "8j", 0.0299, 0.2677, 0.2727]], "relaxed_in": "r²SCAN", "starting_structure": "a calculated one from the Open Quantum Materials Database"}, "values": {"filled_shells": {"Zn 3d": {"electrons_per_atom": 10.0, "centre_eV": -4.33, "lower_mark_eV": -5.6, "upper_mark_eV": -2.4}, "B 2p": {"electrons_per_atom": 1.0, "centre_eV": -4.39, "lower_mark_eV": -5.7, "upper_mark_eV": -2.7}, "O 2p": {"electrons_per_atom": 5.1, "centre_eV": -2.69, "lower_mark_eV": -5.8, "upper_mark_eV": -0.7}}, "shares_within_0.3_eV_of_the_valence_band_top_percent": {"O 2p": 86, "Zn 3d": 11, "Sr 4d": 2, "the rest": 2}, "shares_within_0.3_eV_of_the_conduction_band_bottom_percent": {"B 2p": 9, "O 2p": 5, "Sr 4d": 2, "the rest": 84}, "shares_of_the_highest_filled_state_percent": {"O 2p": 85, "Zn 3d": 12, "Sr 4d": 1, "the rest": 2}, "shares_of_the_lowest_empty_state_percent": {"B 2p": 7, "O 2p": 3, "Sr 4d": 1, "the rest": 89}}, "ground_state": {"method": "r²SCAN", "program": "our DFT code", "energy_above_hull_meV_per_atom": 10, "magnetic_order": "none"}, "notes_on_the_results": {"notes": ["The rest of the states lies in shells that aren't named, such as most elements' outer s, or in no orbital, as between the atoms. At the conduction-band bottom it is so large that the named shells are a poor description. Most metals' empty p shells aren't projected on, so their neighbours' counts and shares take in part of that weight."]}, "run_times": {"this_property": ["Our DFT code, r²SCAN single point with density of states, 2 runs (11 atoms, 180 k-points, 2,156-point k-mesh for the density of states): 23 to 24 s each on 16 vCPUs (AMD EPYC).", "Of these, the runs added for the analysis of the shells (methods run: r²SCAN) used 6.1 vCPU-minutes.", "Of these, the runs added for the analysis of the band edges (methods run: r²SCAN) used 6.4 vCPU-minutes.", "A calculation may also rest on runs that weren't added for it."]}}